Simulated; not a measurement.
{"formula": "AgHgF4", "space_group": "I4/mcm", "property": "lattice thermal conductivity", "of": {"temperature_K": 600}, "method": {"name": "the phonons' Boltzmann equation with three-phonon, four-phonon and isotope scattering but none by spins, and wave-like tunnelling between branches, on forces from r²SCAN", "program": "The DFT code, phono3py 4.13 and FourPhonon 1.3, with our own scripts for the force constants", "known_error": "In our tests near 300 K, some in PBEsol, crystals that were too anharmonic for this method or had imaginary modes came out at 0.3 to 4 times the measured value."}, "notes": ["The crystal is taken as perfectly ordered, and any mixing of its elements on one kind of site, as in a solid solution, would usually lower the conductivity, and greatly if their masses differ widely.", "The forces are those of the antiferromagnetic state that was calculated, at 0 K. Heat that the spins carry is left out, and so is their scattering of phonons. That scattering would lower the lattice's part, above all where the spins are disordered. In our test at 300 K, MnF₂, MnO and MnTe, and NiO and Fe₂O₃ with a U, came out at 0.7 to 1.4 times their measured conductivities, but Cr₂O₃ at 3.4 times.", "Wavevectors q are in the reciprocal axes of the conventional cell.", "The values leave out spin–orbit coupling.", "The remaining notes are on the crystal's structure and ground state.", "r²SCAN can choose the wrong magnetic order, or give one to a crystal that really has none."], "caution": "Some of these results are doubtful; see the notes after them.", "structure": {"cell": {"a": 5.54, "c": 10.976}, "sites": [["Ag", "4d", 0, 0.5, 0], ["Hg", "4a", 0, 0, 0.25], ["F", "16l", 0.196, 0.696, 0.1307]], "relaxed_in": "r²SCAN", "starting_structure": "a calculated one, made by putting other elements into a structure from the Materials Project or the Crystallography Open Database and relaxing it with the learned potential PET-OMat"}, "values": {"conductivity_W_per_m_K": null}, "ground_state": {"method": "r²SCAN", "program": "dft", "energy_above_hull_meV_per_atom": 0, "magnetic_order": "antiferromagnetic"}, "notes_on_the_results": {"notes": ["The conductivity isn't settled, since in displacements as large as thermal motion's at 600 K the cubic forces are 35.4% of the harmonic ones, and we trust force constants of the lattice at rest only up to 30%. The fitted force constants give no imaginary phonon.", "Its phonons' widths are on average 16.5% of their frequencies, counting none as over 100%, where we trust this perturbation theory only up to 8%. The solution itself came to 1.17 W/(m K), as a mean over directions. That and the figures below may be far off, and count as no values. In our tests, crystals that were too anharmonic mostly came out at 0.4 to 0.9 times their measured conductivities, but CuI at 4 times. The force constants were fitted to the forces in 40 randomly displaced supercells, with Born charges found by perturbation theory with PBEsol+U, on the crystal as relaxed in that, with a U of 5 eV on Ag.", "By direction, the solution came to 1.10 W/(m K) in the plane of a and b, and 1.30 along c.", "The heat capacity is 2.87 MJ/(m³ K). In displacements as large as classical thermal motion's, the cubic forces are 35% of the harmonic ones. The strongest bonds set that figure, which says little of a loosely held atom. Over all the modes, most of which carry little heat, the phonons' widths are on average 16.5% of their frequencies. Four-phonon collisions make 28% of the scattering of those that carry the heat.", "Half of the heat is carried by phonons below 41 cm⁻¹, and nine tenths below 231, in a spectrum that reaches 468. Half is carried by free paths of over 5.3 nm, in modes that hold 0.94% of the heat capacity. Half is carried by phonons that are faster than 1.8 km/s, and half by those that live longer than 2.8 ps. These medians follow whichever modes still carry the heat, so more scattering can raise them.", "By frequency, in steps of 50 cm⁻¹ from zero, the shares of the heat are 59, 18, 5, 5, 4, 3 and 3%, with 3% above 350. By branch, counted from the lowest at each wavevector, the first 6 carry 19, 27, 21, 2, 1 and 3%, and the other 30 together 26%.", "These are the 8 modes with the largest shares of the heat on this mesh of 810 wavevectors, each with its number of equivalent wavevectors, its frequency, speed and lifetime, and their joint share: branch 3 at q = (1/9, 0, 0), ×4, 26 cm⁻¹, 3.8 km/s, 9.0 ps, 4.4%; branch 2 at q = (1/9, 0, 1/5), ×8, 18 cm⁻¹, 1.9 km/s, 19 ps, 3.9%; branch 3 at q = (1/9, 0, 1/5), ×8, 36 cm⁻¹, 3.8 km/s, 4.6 ps, 3.6%; branch 3 at q = (0, 0, 1/5), ×2, 26 cm⁻¹, 4.3 km/s, 13 ps, 3.4%; branch 2 at q = (1/9, 0, 0), ×4, 12 cm⁻¹, 1.8 km/s, 23 ps, 2.5%; branch 1 at q = (1/9, 0, 0), ×4, 12 cm⁻¹, 1.7 km/s, 22 ps, 2.2%; branch 3 at q = (1/9, 1/9, 1/5), ×8, 43 cm⁻¹, 3.6 km/s, 3.0 ps, 2.0%; branch 2 at q = (1/9, 1/9, 1/5), ×8, 22 cm⁻¹, 1.9 km/s, 11 ps, 2.0%. The modes nearest Γ also stand for the longer waves that the mesh misses, so their shares, and those of the lowest frequencies, depend on the mesh. The four-phonon rates are sampled at random, so the lifetime and share of a mode that is scattered mostly that way can be far off.", "It would be 25% higher without four-phonon scattering, the same with one isotope of each element, and the same by relaxation times, which treat every collision as resisting the flow. Tunnelling between modes gives 41% of it, or 0.48 W/(m K), which is left out of the shares of the heat above. Our own correction for the longest sound waves, which phono3py's mesh samples poorly, gives 7% of the conductivity. In grains of 100 nm, whose walls scatter every phonon, it is 1.09 W/(m K), or 93% as much. That includes 0.48 W/(m K) of tunnelling, which was calculated again with the walls' scattering added to the modes' widths. Of the heat in those grains, tunnelling aside, half is carried below 44 cm⁻¹ and nine tenths below 251, and the lowest three branches carry 64%. With tunnelling, the conductivity within such a grain is 1.03 W/(m K) along a, 1.03 along b and 1.21 along c. Tunnelling isn't calculated again for the mean values without four-phonon scattering and with one isotope of each element, but is held at 0.48 W/(m K).", "By the fitted force constants, the lowest optical mode at Γ is 69 cm⁻¹, moving the atoms mostly along c, with 98% of its kinetic energy on Hg; and the lowest mode of the waves that double the cell, at the zone-boundary point q = (0, 0, 1), is 43 cm⁻¹, moving the atoms mostly perpendicular to c, with 70% of its kinetic energy on Hg and 30% on F. A mode can be low because its atoms are heavy, so these shares needn't show which atom is held most loosely.", "At 600 K its phonons are strongly damped. Heat then also shifts their frequencies, which is left out, and can change the value by a third or more.", "A separate calculation of its harmonic spectrum, by frozen waves, found no imaginary mode at its own wavevectors.", "The remaining notes are on the crystal's structure and ground state.", "Without a U, the gap in r²SCAN of a compound with moments on an open d shell can be several times too narrow."]}, "run_times": {"this_property": ["Drawing of randomly displaced supercells: 2 s on 4 vCPUs (AMD EPYC).", "r²SCAN single point, 44 runs (spin-polarised): from 21 s (96 atoms, 6 k-points) to 2.9 min (120 atoms, 2×2×2 k-mesh) on 16 vCPUs, summing to 40 min.", "PBEsol+U single point, 4 runs (24 atoms, spin-polarised): from 6 s (16 k-points, light settings) to 41 s (36 k-points) on 4 vCPUs, summing to 72 s.", "PBEsol+U search for the lowest filling of the orbitals, 2 runs (24 atoms, 8 k-points, spin-polarised, light settings): 5 to 17 s each on 4 vCPUs (Intel Xeon).", "PBEsol+U relaxation (24 atoms, 36 k-points, spin-polarised, 6 steps): 17 s on 4 vCPUs (AMD EPYC 9R45).", "PBEsol+U relaxation (24 atoms, 128 k-points, spin-polarised, 2 steps): 11 s on 16 vCPUs (AMD EPYC).", "PBEsol+U single point with band energies (24 atoms, 128 k-points, bands at 44 k-points, spin-polarised): 3 s on one H100 GPU.", "PBEsol+U single point with band energies, 2 runs (24 atoms, 128 k-points, spin-polarised): 18 s (bands at 10 k-points) and 66 s (bands at 27 k-points) on 4 vCPUs (Intel Xeon).", "PBEsol+U DFPT permittivity and Born charges with their ground state (24 atoms, 75 k-points, 144-point k-mesh for the field's response in a reduced basis, spin-polarised): 90 s on one H100 GPU.", "phono3py and FourPhonon, phonon Boltzmann transport with three-phonon scattering and randomly sampled four-phonon processes, after a fit of force constants to given forces (12 atoms, 810 three-phonon q-points): 3.3 min on 16 vCPUs (AMD EPYC).", "Together these used 12 vCPU-hours and 94 s of an H100."]}}